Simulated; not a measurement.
{"formula": "Ba3Ir", "space_group": "P6_3/mcm", "property": "Bader charges", "method": {"name": "r²SCAN+rVV10, with Bader's analysis of the density", "program": "our DFT code", "known_error": "In our tests on over 100 crystals, our DFT code's and VASP's mean charges of an element differed by 0.01 e in the median, and by about 0.3 e at most, in perchlorates, where our DFT code's match a calculation with all the electrons."}, "notes": ["A Bader charge is not an oxidation state: in a salt it's usually smaller, and in an alloy it also counts how the atoms share the space.", "Our own script averages the atoms' charges, and gives any maximum of the density on a bond between two like atoms of a non-metal or metalloid to those atoms.", "The values leave out spin–orbit coupling."], "caution": "Some of these results are doubtful; see the notes after them.", "values": {"mean_charges_e": null}, "structure": {"cell": {"a": 7.732, "c": 7.557}, "sites": [["Ba", "6g", 0.3048, 0, 0.25], ["Ir", "2b", 0, 0, 0]], "relaxed_in": "r²SCAN+rVV10", "starting_structure": "a calculated one from the Alexandria database"}, "ground_state": {"method": "r²SCAN+rVV10", "program": "our DFT code", "energy_above_hull_meV_per_atom": 48, "magnetic_order": "ferromagnetic", "kind_of_order_is_decided_in_this_method": false}, "notes_on_the_results": {"notes": ["A run for this analysis departs from the ground state's: a moment differs by 0.26 μB. So one of the two isn't converged, or they are in different states. For that reason its figures, which follow, don't count as the crystal's values.", "Bader charges, in e, as each element's mean: Ba +0.65 and Ir −1.96.", "The atoms' regions have mean volumes, in Å³, of: Ba 50.8 and Ir 43.2.", "The remaining notes are on the crystal's structure and ground state.", "The magnetic order is undecided, since no order with opposed spins was tried. DFT often gives a metal weak moments that the real one lacks, so this one's may not be real.", "The moments vanish in a run with spin–orbit coupling, so the magnetic order that is given may exist only without it."]}, "run_times": {"this_property": ["Our DFT code, r²SCAN+rVV10 single point with Bader charges, 2 runs (8 atoms, 7×7×7 k-mesh, spin-polarised): 37 to 43 s each on 16 vCPUs (AMD EPYC)."]}}